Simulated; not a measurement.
{"formula": "Ca2CrTaO6", "space_group": "P2_1/m", "property": "effective masses", "method": {"name": "r²SCAN+U without spin–orbit coupling or phonons, as the bare bands' conductivity masses, averaged over each edge's carriers at 300 K", "program": "The DFT code and BoltzTraP2 26.3.1"}, "notes": ["A carrier's mass is the harmonic mean over directions.", "The distance to the next band is the least at one k-point, among the states within 0.1 eV of the edge.", "Spin–orbit coupling on its heavy atoms can change the masses markedly.", "The moments are held in their order, which a real crystal may have lost at 300 K. Another order, even of nearly the same energy, can halve or double a heavy mass.", "These masses can depend strongly on the U, and with the same U two codes differed by a quarter in one of our tests. Real carriers in such a crystal may hop as small polarons, which are left out.", "The remaining notes are on the crystal's structure and ground state.", "In our tests on oxides, the gap in r²SCAN with a U missed measured ones by 0.5 eV on average, and was about as often too wide as too narrow.", "r²SCAN+U can choose the wrong magnetic order, or give one to a crystal that really has none."], "caution": "Some of these results are doubtful; see the notes after them.", "values": {"electron_mass_mₑ": 0.99, "electron_masses_by_direction_mₑ": {"along [101]": 0.56, "along b": 1.4, "at 2° from [10−1]": 1.8}, "electron_density_of_states_mass_mₑ": 1.1, "effective_density_of_conduction_states_at_300_K_per_cm3": 2.8e+19, "distance_to_the_next_conduction_band_of_its_spin_eV": 0.03, "hole_mass_mₑ": 10, "hole_masses_by_direction_mₑ": {"along b": 5.4, "along [10−1]": 14, "at 2° from [101]": 27}, "hole_density_of_states_mass_mₑ": 18, "effective_density_of_valence_states_at_300_K_per_cm3": 1.9e+21, "distance_to_the_next_valence_band_of_its_spin_eV": 0.0}, "structure": {"cell": {"a": 5.394, "b": 7.74, "c": 5.526, "beta": 90.14}, "sites": [["Ca", "2e", 0.011, 0.25, 0.4385], ["Ca", "2e", 0.4936, 0.25, 0.963], ["Cr", "2a", 0, 0, 0], ["Ta", "2d", 0.5, 0, 0.5], ["O", "2e", 0.5864, 0.25, 0.5243], ["O", "2e", 0.914, 0.25, 0.0264], ["O", "4f", 0.2082, 0.0428, 0.7036], ["O", "4f", 0.2976, 0.0443, 0.2102]], "relaxed_in": "r²SCAN+U (U = 1 eV on Cr)", "starting_structure": "a calculated one from the Materials Project"}, "ground_state": {"method": "r²SCAN+U", "program": "dft", "energy_above_hull_meV_per_atom": 27, "magnetic_order": "antiferromagnetic"}, "notes_on_the_results": {"notes": ["The magnetic cell is twice as large as the crystal's primitive cell. That folds the bands, so the next band can be the same one, brought from another wavevector.", "The remaining notes are on the crystal's structure and ground state.", "The crystal lies 27 meV per atom above another structure of this formula, one from the Materials Project in space group P2_1/c."], "on_the_method": {"known_error": "We have no test on magnets or on bands as narrow as its holes', whose masses depend strongly on the functional and the U, and whose real carriers often hop as small polarons."}}, "run_times": {"this_property": ["r²SCAN+U single point with band energies, 5 runs (40 atoms, 90 k-points, spin-polarised): from 67 s (bands at 44 k-points) to 3.6 min (bands at 320 k-points) on 16 vCPUs (AMD EPYC), summing to 11 min.", "BoltzTraP2, band interpolation and Boltzmann transport (40 atoms, 22 bands, 552 irreducible k-points): 11 s on 4 vCPUs (AMD EPYC).", "Together these used 2.9 vCPU-hours."]}}